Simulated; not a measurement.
{"formula": "TaNb2Sn", "space_group": "Ama2", "property": "plasma frequency and Fermi velocity", "method": {"name": "r²SCAN", "program": "The DFT code and BoltzTraP2 26.3.1", "known_error": "In our tests on 28 metals, its plasma frequencies missed the measured ones by 13% in the median and were mostly too high, most of all in the magnets Fe and FeSn, at 1.7 and 2.6 times the measured."}, "notes": ["BoltzTraP2 interpolated the bands from 588 irreducible k-points. The sums over the Fermi surface are at 300 K, without spin–orbit coupling. The plasma frequency is Drude's, unscreened. All electrons are taken to have one mean free path λ, which isn't calculated. Correlations that make electrons heavier are left out."], "values": {"plasma_frequency_eV": 3.39, "rms_fermi_velocity_1e5_m_per_s": 2.59, "resistivity_times_mean_free_path_1e-16_ohm_m2": 12.0, "lowest_plasma_frequency_eV": 3.26, "highest_plasma_frequency_eV": 3.57, "resistivity_times_mean_free_path_along_best_axis_1e-16_ohm_m2": 11.3, "resistivity_times_mean_free_path_along_worst_axis_1e-16_ohm_m2": 12.5}, "structure": {"cell": {"a": 5.242, "b": 7.543, "c": 7.533}, "sites": [["Ta", "4b", 0.25, 0.1212, 0], ["Nb", "4a", 0, 0, 0.3752], ["Nb", "4b", 0.25, 0.3768, 0.2542], ["Sn", "4b", 0.25, 0.2486, 0.6266]], "relaxed_in": "r²SCAN", "starting_structure": "a calculated one from the Open Quantum Materials Database"}, "ground_state": {"method": "r²SCAN", "program": "dft", "energy_above_hull_meV_per_atom": 2, "magnetic_order": "none"}, "notes_on_the_results": {"notes": ["The plasma frequency is 3.57 eV along a, 3.34 along c and 3.26 along b, with a root mean square of 3.39. On their own k-mesh, these sums have 1.23 states per eV and atom at the Fermi level.", "The resistivity times λ is 11.3 × 10⁻¹⁶ Ω m² along a, 12.2 along c and 12.5 along b, with a harmonic mean of 12.0."]}, "run_times": {"this_property": ["r²SCAN single point with band energies (8 atoms, 288 k-points, bands at 93 k-points): 41 s on 4 vCPUs (Intel Xeon).", "r²SCAN single point with band energies, 4 runs (8 atoms, 288 k-points): from 12 s (bands at 320 k-points) to 15 s (bands at 588 k-points) on 16 vCPUs (AMD EPYC), summing to 54 s.", "BoltzTraP2, band interpolation and Boltzmann transport, 3 runs (8 atoms, 10 bands): from 3 s (93 irreducible k-points) to 5 s (588 irreducible k-points) on 4 vCPUs (AMD EPYC), summing to 11 s.", "Together these used 18 vCPU-minutes."]}}